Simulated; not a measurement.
{"formula": "C13H18BrClO3", "space_group": "P2_1", "property": "Bader charges", "method": {"name": "r²SCAN+rVV10, with Bader's analysis of the density", "program": "our DFT code", "known_error": "In our tests on over 100 crystals, our DFT code's and VASP's mean charges of an element differed by 0.01 e in the median, and by about 0.3 e at most, in perchlorates, where our DFT code's match a calculation with all the electrons."}, "notes": ["Sites are numbered by element in the order of the structure's list, and are given only where an element's atoms differ by 0.05 e or more.", "A Bader charge is not an oxidation state: in a salt it's usually smaller, and in an alloy it also counts how the atoms share the space.", "Our own script averages the atoms' charges, and gives any maximum of the density on a bond between two like atoms of a non-metal or metalloid to those atoms.", "The remaining notes are on the crystal's structure and ground state.", "In a crystal of molecules, the gap in r²SCAN+rVV10 was typically 35 to 45% narrower than by G₀W₀ in our tests."], "structure": {"cell": {"a": 5.907, "b": 12.077, "c": 9.371, "beta": 90.68}, "sites": [["C", "2a", 0.0098, 0.0079, 0.0095], ["C", "2a", 0.0435, 0.3992, 0.1921], ["C", "2a", 0.1205, 0.491, 0.1294], ["C", "2a", 0.1386, 0.5, 0.8601], ["C", "2a", 0.1405, 0.8522, 0.8947], ["C", "2a", 0.2102, 0.6809, 0.2222], ["C", "2a", 0.2546, 0.1355, 0.1276], ["C", "2a", 0.3041, 0.5674, 0.1771], ["C", "2a", 0.3732, 0.0972, 0.6502], ["C", "2a", 0.4015, 0.7568, 0.2711], ["C", "2a", 0.3933, 0.7044, 0.5338], ["C", "2a", 0.4429, 0.5174, 0.3007], ["C", "2a", 0.4681, 0.2081, 0.6012], ["H", "2a", 0.0353, 0.4871, 0.7645], ["H", "2a", 0.0995, 0.3617, 0.291], ["H", "2a", 0.0903, 0.669, 0.3085], ["H", "2a", 0.119, 0.7195, 0.1339], ["H", "2a", 0.137, 0.1631, 0.2094], ["H", "2a", 0.235, 0.5764, 0.8487], ["H", "2a", 0.2537, 0.4298, 0.8709], ["H", "2a", 0.2515, 0.1109, 0.735], ["H", "2a", 0.2511, 0.6473, 0.5219], ["H", "2a", 0.3353, 0.8378, 0.3014], ["H", "2a", 0.3545, 0.066, 0.1687], ["H", "2a", 0.3316, 0.4982, 0.3896], ["H", "2a", 0.3252, 0.7863, 0.5562], ["H", "2a", 0.3677, 0.2028, 0.099], ["H", "2a", 0.4163, 0.5814, 0.086], ["H", "2a", 0.4795, 0.9396, 0.7324], ["H", "2a", 0.5039, 0.1778, 0.3754], ["H", "2a", 0.5183, 0.7698, 0.1828], ["O", "2a", 0.1357, 0.105, 0.9996], ["O", "2a", 0.1684, 0.9148, 0.014], ["O", "2a", 0.257, 0.7716, 0.873], ["Br", "2a", 0.1903, 0.0237, 0.4985], ["Cl", "2a", 0.229, 0.3026, 0.5654]], "relaxed_in": "r²SCAN+rVV10", "starting_structure": "a measured one from the Crystallography Open Database"}, "values": {"mean_charges_e": {"C": 0.24, "H": 0.05, "O": -1.16, "Br": -0.19, "Cl": -0.33}, "charges_of_unlike_sites_e": {"C1": 0.98, "C2": -0.04, "C3": -0.05, "C4": -0.03, "C5": 1.6, "C6": 0.01, "C7": 0.43, "C8": 0.05, "C9": 0.0, "C10": 0.03, "C11": -0.01, "C12": 0.02, "C13": 0.14, "H1": 0.04, "H2": 0.11, "H3": 0.02, "H4": 0.06, "H5": 0.04, "H6": 0.07, "H7": 0.04, "H8": 0.09, "H9": 0.04, "H10": 0.04, "H11": 0.03, "H12": 0.04, "H13": 0.04, "H14": 0.08, "H15": 0.04, "H16": 0.04, "H17": 0.04, "H18": 0.02, "O1": -1.13, "O2": -1.11, "O3": -1.24}, "mean_basin_volumes_Å3": {"C": 8.0, "H": 6.4, "O": 15.5, "Br": 33.8, "Cl": 29.7}}, "ground_state": {"method": "r²SCAN+rVV10", "program": "our DFT code", "energy_above_hull_meV_per_atom": 161, "magnetic_order": "none"}, "run_times": {"this_property": ["Our DFT code, r²SCAN+rVV10 single point with Bader charges (72 atoms, 60 k-points): 31 s on 16 vCPUs (AMD EPYC)."]}}